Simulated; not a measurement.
{"formula": "Y8CuSe4S3", "space_group": "R-3m", "property": "relaxed structure and formation energy", "method": {"name": "r²SCAN", "program": "dft", "known_error": "On compounds other than oxides and halides in our tests, it missed measured formation enthalpies by 0.06 eV per atom and volumes by 1.6% on average. Its competing phases and elements may have used any of our builds. Put on one zero, their energies agreed within 0.13 meV per atom in nine of ten, but about one magnetic run in fifty ended in another state."}, "notes": ["A learned potential took the relaxation's first steps, and DFT finished it. No distortion of lower symmetry was looked for, except any that an order of spins or orbitals brings, so the crystal may be unstable against one.", "The hull is built from a list of measured and predicted phases of these elements, in the same method. Most of those were relaxed by a learned potential and then loosely by DFT, which in a few left the potential's cell as it was.", "In our tests the cohesive energies of 22 transition metals missed by 0.4 eV per atom on average, and a compound carries its elements' errors in proportion.", "The states at the Fermi level are averaged over about 0.1 eV.", "A label such as Y1 counts that element's sites, in the structure's order.", "The formation energy is relative to hcp Y (ferromagnetic in r²SCAN, unlike the real metal; the moments lower that metal by about 40 meV per Y atom), fcc Cu, trigonal Se and orthorhombic S₈.", "Our list of phases has no other structure of this formula, so none was compared."], "values": {"formation_energy_eV_per_atom": -1.911, "energy_above_hull_meV_per_atom": 8, "cohesive_energy_eV_per_atom": 5.4, "band_gap_eV": 0.0, "states_at_fermi_level_per_eV_per_atom": 0.57, "unenhanced_sommerfeld_coefficient_mJ_per_K2_per_mol_of_atoms": 1.35, "density_g_per_cm3": 5.38, "volume_Å3_per_atom": 22.9, "magnetic_order": "none", "dimensions_of_bonding": 3, "is_polar": false, "nearest_neighbours_Å": {"Y–Cu": 2.73, "Y–S": 2.76, "Y–Se": 2.9}, "neighbours": {"Y1": "3 S at 2.76 Å and 3 Se at 2.92 Å [YS₃Se₃ octahedron, angles 86 to 93°]", "Y2": "1 Cu at 2.73 Å, 2 S at 2.79 Å and 3 Se (2 at 2.90 and 1 at 2.95 Å)", "Cu": "6 Y at 2.73 Å [octahedron]", "Se1": "6 Y at 2.95 Å", "Se2": "6 Y (4 at 2.90 and 2 at 2.92 Å)", "S": "6 Y (2 at 2.76 and 4 at 2.79 Å)"}, "shortest_distances_of_other_pairs_Å": {"Y–Y": 3.8}, "lowest_mixture_of_other_formulas": [{"formula": "Y6CuSe3S2", "space_group": "C2/m", "share_of_atoms": 0.562, "formation_energy_eV_per_atom": -1.84, "structure_is_from": "Alexandria"}, {"formula": "Y4SeS3", "space_group": "P6_3/mmc", "share_of_atoms": 0.25, "formation_energy_eV_per_atom": -2.21, "structure_is_from": "Alexandria"}, {"formula": "Y6CuSe5", "space_group": "C2/m", "share_of_atoms": 0.188, "formation_energy_eV_per_atom": -1.765, "structure_is_from": "Alexandria"}], "energy_above_that_mixture_meV_per_atom": 8}, "structure": {"cell": {"a": 7.99, "c": 19.879}, "sites": [["Y", "6c", 0, 0, 0.2567], ["Y", "18h", 0.1634, 0.8366, 0.077], ["Cu", "3a", 0, 0, 0], ["Se", "3b", 0, 0, 0.5], ["Se", "9d", 0.5, 0, 0.5], ["S", "9e", 0.5, 0, 0]], "relaxed_in": "r²SCAN", "before_relaxation": {"source": "a calculated one from the Alexandria database", "space_group": "R-3m", "cell": {"a": 8.007, "c": 19.936}, "sites": [["Y", "6c", 0, 0, 0.2575], ["Y", "18h", 0.1655, 0.8345, 0.0774], ["Cu", "3a", 0, 0, 0], ["Se", "3b", 0, 0, 0.5], ["Se", "9d", 0.5, 0, 0.5], ["S", "9e", 0.5, 0, 0]]}}, "notes_on_the_results": {"notes": ["Through its 3 Se and 3 S, Y1 shares edges with 12 Y, and corners with 6 Y (Y–S/Se–Y 180°). Through its 3 Se and 2 S, Y2 shares edges with 8 Y, and corners with 9 Y (Y–S/Se–Y 85 to 180°). That count leaves out Cu.", "The relaxed crystal is itself among the listed phases, one from Alexandria.", "No lower state came from starting with parallel spins."]}, "run_times": {"relaxation_and_ground_state": ["The learned potential PET-MAD, first guess at the structure, which DFT may not use (16 atoms): 9 s on 4 vCPUs (AMD EPYC).", "r²SCAN single point, 2 runs (16 atoms): 11 s (108 k-points, light settings) and 18 s (3×3×3 k-mesh, spin-polarised) on 4 vCPUs (AMD EPYC).", "r²SCAN single point, 3 runs (16 atoms): from 9 s (108 k-points, spin-polarised, light settings) to 25 s (700 k-points) on 16 vCPUs (AMD EPYC), summing to 50 s.", "r²SCAN relaxation (16 atoms, 5×5×5 k-mesh, 5 steps): 12 s on 16 vCPUs (AMD EPYC).", "r²SCAN single point with band energies (16 atoms, 5×5×5 k-mesh, bands at 90 k-points): 17 s on 16 vCPUs (AMD EPYC).", "Together these used 24 vCPU-minutes."]}}